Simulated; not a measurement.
{"title": "A matched pair for the selective deposition of SiO₂: Si(NCO)₄, with no inhibitor, on Cu(111) and on SiO₂", "precursor": "Si(NCO)₄ [tetrakis(isocyanato)silane]", "series": ["Selective deposition: Si(NCO)₄ [tetrakis(isocyanato)silane], with no inhibitor, on two surfaces. The first is each member in turn, and the second is amorphous SiO₂ with 4.1 OH per nm²", "Selective deposition: each precursor, with no inhibitor, on two surfaces. The first is bare Cu(111), and the second is amorphous SiO₂ with 4.1 OH per nm²"], "method": "Plane-wave PAW DFT, on periodic slabs. Learned potentials quenched any glass and proposed the poses and paths, and r²SCAN+rVV10 refined the lowest, so it gives the structures, bond lengths and charges. The other functionals' energies are single points on those structures, with hybrids only where the slab has a gap. A lower pose or path may exist, and only a few sorts of first reaction were searched.", "known_errors": "Such calculations failed our test of whether they predict a measured selectivity. A kinetic rule, which we fixed beforehand, turned their energies into a call of growth on one surface, on the other, or with no selectivity. It was right for 22 of 50 published cases (44%), where always saying “no selectivity” is right for 25. Of the 25 selective cases it got 6 and had 3 backwards, and it called 9 of the other 25 selective. Where all the functionals agreed it was right for 19 of 38. On 24 further cases it got 11, as does that same guess. This tests the slabs, the energies and that rule together, and says nothing of any one energy's accuracy. The simpler comparisons of rates that are given here weren't tested themselves, and neither they nor the methods' agreement should be read as a forecast of whether or where a film grows. Each surface is one small, ideal patch, which is taken to stay as it is. A rate is that of the most reactive site that was found, however scarce, so a face with few such sites can seem as reactive as one with many. Steps, grain boundaries, dirt, later reactions, the precursor's decomposition in the gas and the growth of nuclei are left out, so a ratio of first steps' rates isn't a film's selectivity. This method's transition states missed our check against measurements: r²SCAN+rVV10 put 18 of 19, mostly of small molecules on silicon and metals, lower against the gas than experiments do, and was off by 0.38 eV on average (76% of their mean size, or 3.7 decades in a rate at 250 °C), and rev-vdW-DF2 by 0.30 eV (59%). A second check judged r²SCAN+rVV10's mean errors by pass marks that we fixed beforehand. Its measurements are mostly of small molecules, and its desorptions mostly of weakly bound ones, near 200 K. The 55 free-energy barriers to desorption from metals were 22% off, mostly too high, which passes, but is no better than guessing one value for all (rev-vdW-DF2 was 30% off, mostly too low, and misses). Without Au and Ag r²SCAN+rVV10's error is 32%, which would miss. The 31 on bare oxides and graphite were 18% off, which passes (rev-vdW-DF2 was 29% off, and misses). The 20 prefactors of desorption were 1.5 decades off, mostly too high, which only just passes, but is no better than guessing one value for all. The 16 free-energy barriers to a first reaction on metals were 26% off, mostly too low, which misses (rev-vdW-DF2 was 26% off, mostly too low, and misses). The 14 free-energy barriers to a layer's decomposition on metals were 51% off, mostly too high, which misses, and is no better than guessing one value for all (rev-vdW-DF2 was 50% off, and misses). The worst was four times too high, in a perfect layer that left its fragments no free site, and 3 more layers gave no value. The 10 chances that a precursor reacts at a collision were 4.2 decades off, too high in 8, which misses, and is no better than guessing one value for all (rev-vdW-DF2 was 4.0 decades off, too high in 8, and misses). About half of those references are our estimates from the dose that saturates a face, whereas the calculation is for its best site. The 12 chances that H₂ or CH₄ reacts at a collision with a metal were 1.6 decades off, too high in 12, which passes (rev-vdW-DF2 was 1.0 decades off, too high in 10, and passes). The 43 full layers' densities were 27% off, which misses. On metals the outcome was right for 42 of 43 molecules that react on heating, and 18 of 27 that leave whole, which misses. Another 5 of its slowest cases hadn't ended. No rate was checked for a precursor of Mo, Ru or Hf, on a native oxide, or for any precursor on a layer. The SiO₂ slab isn't in its lowest form. The values here count from the slab as it was prepared, unless they say otherwise.", "definitions": "Energies are electronic ones, in eV, with no zero-point term. A binding energy, a top and a reaction energy count from the surface and the molecule apart, and are negative where they lie lower. A reaction's top is its highest saddle, or what stands in for one, and its products may lie higher still. Its barrier is that top above the whole molecule's bound state, as it's given. No barrier was searched between that state and the gas or a path's start, so the desorption barrier is taken as the binding's size. A reaction's values are those of the site where its path was followed, and its product may lie lower at another. A table of the fastest reaction's rates takes each method's own fastest at each temperature. A star marks what is bound to the surface, and ·H a molecule or ligand that has taken up a hydrogen.", "rates": {"about": "Rates are by transition-state theory, from each named method's energies on r²SCAN+rVV10's structures, with a value for each temperature. The spread is the range of the methods' logarithms. rev-vdW-DF2 and optB88-vdW are close kin, so their agreement shows little. Gases are ideal, with their translation, rigid rotation, symmetry number and spin. Calculated vibrations are r²SCAN+rVV10's harmonic ones, of the whole molecule and of the surface's light atoms that it engages. A small imaginary one counts as real, and any under 50 cm⁻¹ is raised to that. Every site is taken to cover 0.2 nm², to match the calculated one, to ignore its neighbours and to trap each molecule that strikes it while it's empty. Desorption follows from that by detailed balance. “At once” marks a constant over kT/h, about 10¹³ s⁻¹, where this theory fails and no spread is given. A reaction's rate is how fast an unreacted site is converted for good, if that were its only reaction. A product can fall back until its by-product leaves, or until a further step uses it up, which is assumed to take a second. Only the time that a site spends unreacted is counted, so a rate can exceed that step's. The rate includes the wait for a molecule, so it can't exceed the collisions, and methods that all reach that limit may still differ on the barrier. Tunnelling, other conformers and a weakly bound molecule's free gliding are left out, so the spread isn't the whole error. These are single steps on an ideal face, and not rates of growth.", "celsius": [150, 250, 350], "pressures_Pa": {"precursor": 10}}, "surfaces": {"Cu(111)": {"is": "bare Cu(111)", "work_function_eV": {"r²SCAN+rVV10": 4.93}}, "SiO₂": {"is": "amorphous SiO₂ with 4.1 OH per nm²", "note": "This is one patch of 1.5 nm² of one glass, whose sites differ from each other and from other patches'. It has strained small rings, and hollows about 5 Å deep.", "its_form_here": "These are the values of another form of the surface, 0.02 eV below the prepared one in r²SCAN+rVV10, to which it relaxed once a molecule was taken off.", "slab's_band_edges_from_the_vacuum_eV": {"r²SCAN+rVV10": {"highest_filled": -7.92, "lowest_empty": -1.73}, "HSE06-D3(BJ)": {"highest_filled": -8.87, "lowest_empty": -1.55}}}}, "precursor_on_the_clean_surfaces": {"Cu(111)": {"cell": "0.88 nm², 64 atoms before the gas, 4×4 k-points and 540 eV", "whole_molecule": {"held_by": "no bond or hydrogen bond, going by distances", "shortest_distances_Å": {"its N to the face's Cu": 3.08}, "bader_charge_of_the_bound_molecule_e": -0.1, "binding_energy_eV": {"r²SCAN+rVV10": -0.8, "rev-vdW-DF2": -0.54, "optB88-vdW": -0.74, "spread": "0.26 eV (32%)"}, "vibrations": "calculated", "desorption": {"log10_prefactor_per_second_at_250_C": 17.4, "log10_rate_constant_per_second": {"r²SCAN+rVV10": [9.0, 10.7, 11.7], "rev-vdW-DF2": [12.2, "at once", "at once"], "optB88-vdW": [9.7, 11.2, 12.2], "spread": [3.2, null, null]}}}, "fastest_reaction_by_r²SCAN+rVV10_at_250_C": {"equation": "Si(NCO)₄ → Si(NCO)₃* + NCO*", "doubts": ["Some of these results are doubtful; see the notes after them."], "sort": "scission of its Si–NCO bond", "lengths_at_its_top_Å": {"Si–N, parting": 1.81}, "bader_charge_of_the_gas's_atoms_at_its_end_e": -0.8, "barrier_eV": {"r²SCAN+rVV10": 1.08, "rev-vdW-DF2": 1.13, "optB88-vdW": 1.21, "spread": "0.13 eV (12%)"}, "top_eV": {"r²SCAN+rVV10": 0.28, "rev-vdW-DF2": 0.59, "optB88-vdW": 0.46, "spread": "0.31 eV (111%)"}, "reaction_energy_eV": {"r²SCAN+rVV10": -1.02, "rev-vdW-DF2": -0.45, "optB88-vdW": -0.56, "spread": "0.57 eV (56%)"}, "vibrations": "calculated", "log10_prefactor_per_second_at_250_C": 11.4, "notes_on_the_results": {"doubts": ["Its saddle is DFT's version of a proposed path's top, and wasn't joined to the reactants and the product, so a higher one may lie on the way."]}}, "log10_rate_of_the_fastest_reaction_per_site_per_second": {"r²SCAN+rVV10": [-5.7, -5.2, -6.4], "rev-vdW-DF2": [-9.7, -10.3, -11.0], "optB88-vdW": [-8.3, -9.2, -10.0], "spread": [4.0, 5.1, 4.6]}}, "SiO₂": {"cell": "1.45 nm², 101 atoms before the gas, 1×1 k-points and 540 eV", "whole_molecule": {"held_by": "2 hydrogen bonds between its O and the face's H", "shortest_distances_Å": {"its O to the face's H": 1.94}, "bader_charge_of_the_bound_molecule_e": 0.0, "binding_energy_eV": {"r²SCAN+rVV10": -1.14, "rev-vdW-DF2": -0.95, "optB88-vdW": -1.31, "HSE06-D3(BJ)": -1.2, "ωB97M-V": -1.2, "spread": "0.36 eV (32%)"}, "vibrations": "calculated", "desorption": {"log10_prefactor_per_second_at_250_C": 19.9, "log10_rate_constant_per_second": {"r²SCAN+rVV10": [7.5, 9.9, 11.5], "rev-vdW-DF2": [9.8, 11.8, 13.1], "optB88-vdW": [5.5, 8.2, 10.1], "HSE06-D3(BJ)": [6.9, 9.4, 11.0], "ωB97M-V": [6.9, 9.4, 11.0], "spread": [4.3, 3.6, 3.0]}}}, "fastest_reaction_by_r²SCAN+rVV10_at_250_C": {"equation": "O–H* + Si(NCO)₄ → O–Si(NCO)₃* + HNCO", "sort": "exchange of its NCO with the face's O–H", "lengths_at_its_top_Å": {"O–H, parting": 1.14, "Si–N, parting": 1.82, "H–N, forming": 1.34, "Si–O, forming": 1.8}, "barrier_eV": {"r²SCAN+rVV10": 1.37, "rev-vdW-DF2": 1.27, "optB88-vdW": 1.5, "HSE06-D3(BJ)": 1.44, "ωB97M-V": 1.57, "spread": "0.30 eV (22%)"}, "top_eV": {"r²SCAN+rVV10": 0.23, "rev-vdW-DF2": 0.32, "optB88-vdW": 0.18, "HSE06-D3(BJ)": 0.24, "ωB97M-V": 0.37, "spread": "0.19 eV (83%)"}, "reaction_energy_with_the_by_product_in_the_gas_eV": {"r²SCAN+rVV10": -0.47, "rev-vdW-DF2": -0.39, "optB88-vdW": -0.56, "HSE06-D3(BJ)": -0.48, "ωB97M-V": -0.51, "spread": "0.17 eV (36%)"}, "desorption_barrier_of_the_by_product_eV": {"r²SCAN+rVV10": 0.59, "rev-vdW-DF2": 0.52, "optB88-vdW": 0.6, "HSE06-D3(BJ)": 0.58, "ωB97M-V": 0.55, "spread": "0.08 eV (14%)"}, "vibrations": "calculated", "log10_prefactor_per_second_at_250_C": 12.1}, "log10_rate_of_the_fastest_reaction_per_site_per_second": {"r²SCAN+rVV10": [-5.6, -5.3, -5.0], "rev-vdW-DF2": [-6.7, -6.2, -5.8], "optB88-vdW": [-5.1, -4.8, -4.7], "HSE06-D3(BJ)": [-5.8, -5.4, -5.1], "ωB97M-V": [-7.3, -6.7, -6.2], "spread": [2.2, 1.9, 1.5]}}}, "comparison": {"about": "These are calculated steps on ideal slabs, and no forecast of whether or where a film grows, even where the methods agree. A rule that we built on such steps called 22 of 50 published cases of selective deposition rightly (44%), where always saying “no selectivity” gets 25. What follows comes from the same states as the rates above. The precursor's uptake is how often an empty site gains it for at least a second. Where the bound molecule stays that long, every collision is assumed to count, less any that a calculated saddle before that state turns back. Otherwise it's the collisions times the chance of its likeliest reaction that leaves its central atom there. It has a range where a product can fall back or carry that atom off, or where the whole molecule, if it ignored its neighbours, would fill most sites but leaves within a second, as the further step that uses that state up takes a second or no time. Where r²SCAN+rVV10 has a by-product leave within that second, its calculated exit is the further step, and gives no range.", "log10_of_the_precursor's_uptake_on_Cu(111)_over_that_on_SiO₂": {"r²SCAN+rVV10": [-0.1, 0.1, "-1.3 to 0.5"], "rev-vdW-DF2": [-2.9, "-4.2 to -1.8", "-5.2 to -1.3"], "optB88-vdW": [-3.2, "-4.4 to -2.0", "-5.4 to -1.4"], "spread": [3.1, 4.5, 4.1]}, "at_250_C": "By r²SCAN+rVV10, on Cu(111) the precursor is taken up by reacting (Si(NCO)₄ → Si(NCO)₃* + NCO*), at about 10^-5 s⁻¹. On Cu(111) part of that reaction's way has no calculated top, so the rate may be too high. On SiO₂ the precursor is taken up by reacting (O–H* + Si(NCO)₄ → O–Si(NCO)₃* + HNCO), at about 10^-5 s⁻¹. Its calculated uptake is within tenfold on the two by r²SCAN+rVV10, but at least tenfold faster on SiO₂ by rev-vdW-DF2 and optB88-vdW. It's under 10^-4 s⁻¹ on both by all 3 methods."}, "run_times": {"about": "Measured hours of all the calculations that this pair draws on, most of which other records share. A card is a GPU.", "programs": ["dft", "dft", "PET-MAD-S 1.6.0", "simple-dftd3 1.7"], "r²SCAN+rVV10": {"core_hours": 587.37}, "rev-vdW-DF2": {"core_hours": 18.36}, "optB88-vdW": {"core_hours": 12.15}, "HSE06-D3(BJ)": {"core_hours": 8.38}, "ωB97M-V": {"core_hours": 37.35, "card_hours": 0.01}, "searches, and other runs": {"core_hours": 57.87, "card_hours": 0.04}}}